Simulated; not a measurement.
{"formula": "MgCd4Te5", "space_group": "R3m", "property": "point defect", "of": {"defect": "Li on Cd's site", "site": ["Cd", "3a", 0, 0, 0.3991]}, "method": {"name": "HSE06 supercell at one k-point, with the atoms held where r²SCAN+rVV10 left them after a search in PBEsol, and corrected for its size", "program": "VASP 6.6.1, with our DFT code for the band gap and the permittivities, and pydefect 0.10.1 for the correction", "known_error": "Only two deep acceptors' levels were checked, which were 0.06 and 0.13 eV deeper than measured."}, "notes": ["Charges from +1 to −1 were calculated, in a supercell of 70 atoms whose images lie 12.2 Å apart. There, at one mean-value k-point, away from Γ, VASP relaxed twelve defect structures with PBEsol, and then, with r²SCAN+rVV10, the best at each charge that the defect held. A relaxation stops, often at its first step in the second functional, once it is predicted to gain under 4 meV more in the first or 8 meV in the second, and that gain is counted. One that runs out of steps may have up to 50 meV left. The size correction (after Kumagai and Oba) uses a static permittivity of 9.6 to 9.8 by axis. Of three sites it is on the one that is lowest at a charge of −1, by 0.01 and 0.01 eV in PBEsol. Its other charges were started only there, and on another site its levels may differ. Of the four sites that Cd has, only three were calculated.", "Only the nearest neighbours are listed, so longer bonds may be left out.", "The remaining notes are on the crystal's structure and ground state.", "The gap in r²SCAN+rVV10 is typically 20 to 30% too narrow, by our tests.", "With spin–orbit coupling a gap in r²SCAN+rVV10 is usually too narrow, so it needn't be nearer the real one than the gap without."], "caution": "Some of these results are doubtful; see the notes after them.", "values": {"host_band_gap_eV": 1.78, "stable_charges": [0, -1], "transition_levels": [{"charges": "0/-1", "above_valence_band_eV": null, "below_conduction_band_eV": null}]}, "structure": {"cell": {"a": 4.601, "c": 56.287}, "sites": [["Mg", "3a", 0, 0, 0], ["Cd", "3a", 0, 0, 0.1998], ["Cd", "3a", 0, 0, 0.3991], ["Cd", "3a", 0, 0, 0.6001], ["Cd", "3a", 0, 0, 0.7995], ["Te", "3a", 0, 0, 0.1496], ["Te", "3a", 0, 0, 0.3488], ["Te", "3a", 0, 0, 0.5499], ["Te", "3a", 0, 0, 0.7493], ["Te", "3a", 0, 0, 0.9504]], "relaxed_in": "r²SCAN+rVV10", "starting_structure": "a calculated one from the Alexandria database"}, "ground_state": {"method": "r²SCAN+rVV10", "program": "our DFT code", "energy_above_hull_meV_per_atom": 1, "magnetic_order": "none"}, "notes_on_the_results": {"notes": ["VASP then ran HSE06 on three of the defect's structures and on the perfect cell, with the atoms held. Those are the states that were stable in r²SCAN or might become so, and the hybrid hasn't tested any other charge. The valence-band top is the perfect cell's highest level, moved by r²SCAN's step from its k-point to the true top, and the gap of 1.8 eV is HSE06's by our DFT code. These values leave out spin–orbit coupling, which narrows the ground state's gap by 0.26 eV.", "A carrier is widely spread in the hybrid. In so small a cell its exchange with itself and the size correction then make its level too deep, so that isn't settled. In our tests such acceptors came out 0.15 to 0.35 eV deeper than measured.", "As the Fermi level rises through the gap, the defect's charge goes from 0 to −1. (0/−1) isn't settled, and came out 0.11 eV above the valence-band top and 1.67 eV below the conduction-band bottom. No positive state was found to be stable in the gap (though the crossing (+1/0) lies only 0.09 eV inside the valence band).", "Counting from the valence-band top, the study from r²SCAN+rVV10's energies, in the same gap, has (0/−1) not settled.", "At a charge of −1, it has 4 Te at 2.71 to 2.75 Å, where Cd had 4 Te at 2.82 Å. At a charge of 0, with one unpaired electron, it has 4 Te at 2.73 to 2.76 Å, where Cd had 4 Te at 2.82 Å.", "At a charge of 0 a carrier has a wide orbital, which in so small a cell gains up to 0.05 eV too much by exchange with itself, so it may be bound that much less."]}, "run_times": {"this_property": ["Our DFT code, r²SCAN single point, 2 runs (10 atoms): 10 s (25 k-points) and 19 s (128 k-points) on 4 vCPUs (AMD EPYC).", "Our DFT code, r²SCAN single point with band energies, 3 runs (10 atoms): from 15 s (25 k-points, bands at 7 k-points) to 30 s (64 k-points, bands at 4 k-points) on 4 vCPUs, summing to 71 s.", "Our DFT code, HSE06 single point (10 atoms, 49 k-points): 62 s on 16 vCPUs (AMD EPYC).", "Our DFT code, r²SCAN DFPT Γ-point phonons, permittivity and Born charges with their ground state (10 atoms, 100 k-points, further k-points of its own for the field's response): 2.1 min on 16 vCPUs (AMD EPYC).", "pydefect, finite-size charge corrections, 21 runs: 2 to 3 s each on 4 vCPUs (AMD EPYC), summing to 54 s.", "Its runs, timed or not, include those on the perfect crystal, and the semilocal search for the defect's structures."]}}